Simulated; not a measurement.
{"step": "CHC* → CH* + C*", "face": "NiSi(111)", "about": "Part of a network of reactions for the thermal atomic layer deposition of NiSi on itself. The slab was cut from the crystal at rev-vdW-DF2's lattice (a = 5.156, b = 3.364, c = 5.600 Å), and is 8.2 Å thick, with its lowest 57% of atoms held and Ni and Si outermost. In rev-vdW-DF2 it had the lowest surface energy, by only 1 to 3%, of 39 endings of 9 low-index faces that aren't polar, each in its smallest cell, at chemical potentials midway between those of the film's equilibria with its two neighbouring solids. In rev-vdW-DF2's tests of this slab with Cl, CO and an adatom, a finer k-mesh than the energies' moved an energy of adsorption by up to 0.01 eV (0.8%), a wider cell (where the site was the same) by 0.009 eV (0.7%), and more held layers by 0.03 eV (2.3%), where the percentages are of those energies' mean size.", "method": "Plane-wave PAW DFT in our DFT code. rev-vdW-DF2 made the structures and vibrations, from starts that learned potentials proposed, and r²SCAN+rVV10, optB88-vdW and RPBE are single points on those structures. optB88-vdW is close kin to rev-vdW-DF2, so their agreement shows little, and RPBE has no dispersion, so it binds large fragments too weakly. A star marks what is adsorbed. Each fragment is alone in its cell on a clean face, where a film that grows is crowded and rough. Energies are electronic, with no zero-point energy unless they say so. The slab is Ni42Si48, with its lowest 51 atoms held, in a cell of 1.16 nm² by 22.5 Å, with a dipole correction. Its k-mesh is 2×2 shifted for structures and 3×3 shifted for energies, which are extrapolated from a Gaussian smearing of 0.2 eV. Each energy had a search for lower electronic states. rev-vdW-DF2's also tested for a magnet, and the other methods have spin only where it found one. Wavenumbers are with the slab held still, so by the reduced mass the stretch of a bond to one of its atoms is too low, by up to about half where that atom is much the lighter. Reactants and products are each at their lowest found, and apart, from runs that aren't among those timed here. Atoms count as bonded within 1.22 times the sum of their covalent radii plus 0.1 Å, and hollows of different stacking aren't told apart.", "search": "The learned potential PET-MAD began 18 scans and 40 guesses with the bonds half made, and refined the lowest, which it also tried at 24 other places. Another learned potential climbed from 32 copies of the lowest tops. DFT tried 4 of the lowest paths, and a lower one may exist. Moves between sites and conformers are taken to be faster than the step. One calculator jumped between all these structures, which is the likely cause of any warning on its trajectory's energy.", "known_errors": ["Against 15 barriers of small molecules on Ru, Rh, Ir and NiAl, derived from measurements (three are those of functionals that match molecular beams, one of them RPBE), the mean absolute error was 0.41 eV (46% of the mean size) in rev-vdW-DF2, 0.50 (55%) in r²SCAN+rVV10, 0.35 (39%) in optB88-vdW and 0.16 (18%) in RPBE. On average rev-vdW-DF2 put the 7 from the gas 0.56 eV (77%) too low, the 5 splittings on the surface 0.29 eV (31%) too low and the 3 recombinations 0.28 eV (22%) too high. In rev-vdW-DF2, 29 differences between them of over 0.2 eV (0.87 on average) were 58% off, and 86% had the right sign. So rev-vdW-DF2 missed our pass mark (0.2 eV and 25%, with differences under 50% off and 85% right in sign). RPBE met it. Trends between faces are barely tested. No measured case had a halogen, a precursor or a large ligand, or was on Mo or a silicide.", "A random 162 steps were searched again on PET-MAD alone, about three times as hard and from another seed. In rev-vdW-DF2 its top was over 0.1 eV lower (about 14% of a typical barrier) in 24, and that much higher in 11. Only 10 of the lower ones were converged saddles that lead to the products, and those were at most 0.5 eV lower.", "As a test of the program alone, VASP made r²SCAN+rVV10 single points on the same structures for 1099 steps of smaller fragments without spin. Its barriers differed from our DFT code's by a mean 0.004 eV (0.6% of their mean size), and by at most 0.03."], "outcome": "The top is a saddle that was converged on DFT's forces, with a negative curvature along its mode. DFT relaxations from its two sides gave the structures before and after it. Those could stop at 0.05 eV/Å, so either may be a shelf and no true minimum.", "top_above_the_reactants_eV": {"rev-vdW-DF2": 1.59, "r²SCAN+rVV10": 1.56, "optB88-vdW": 1.57, "RPBE": 1.57, "range": "0.03 eV, 2% of their mean size (0.03 eV without RPBE)"}, "reaction_energy_eV": {"rev-vdW-DF2": -0.1, "r²SCAN+rVV10": -0.34, "optB88-vdW": -0.1, "RPBE": -0.08, "range": "0.26 eV, 168% of their mean size (0.24 eV without RPBE)", "signs": "agree"}, "rates": {"about": "By transition-state theory, at kT/h over the highest in free energy of the top and the two sides, with no tunnelling, diffusion or count of equivalent paths. Where two fragments meet, a constant is per site, and is to be multiplied by both coverages. The adsorbate's atoms vibrate harmonically on a rigid slab, with imaginary modes and those under 50 cm⁻¹ raised to that, which understates the entropy of what is loosely bound.", "°C": [200, 300, 400], "forward": {"rev-vdW-DF2_zero_point_change_to_the_top_eV": -0.06, "rev-vdW-DF2_prefactor_over_the_top_at_300_°C_per_s": "8.4e+12", "log10_rate_constant_per_s": {"rev-vdW-DF2": [-3.4, -0.5, 1.5], "r²SCAN+rVV10": [-3.1, -0.3, 1.8], "optB88-vdW": [-3.2, -0.4, 1.7], "RPBE": [-3.2, -0.4, 1.7], "range": [0.3, 0.2, 0.3], "range_without_RPBE": [0.3, 0.2, 0.3]}}, "backward": {"rev-vdW-DF2_zero_point_change_to_the_top_eV": -0.02, "rev-vdW-DF2_prefactor_over_the_top_at_300_°C_per_s": "7.9e+12", "log10_rate_constant_per_s": {"rev-vdW-DF2": [-4.8, -1.7, 0.5], "r²SCAN+rVV10": [-7.1, -3.6, -1.1], "optB88-vdW": [-4.7, -1.6, 0.6], "RPBE": [-4.5, -1.4, 0.7], "range": [2.6, 2.2, 1.8], "range_without_RPBE": [2.4, 2.0, 1.7]}}}, "in_rev-vdW-DF2": {"apart": {"CHC*": "C to 1 Ni and 2 Si; C to 1 Ni and 1 Si", "CH*": "C to 1 Ni and 3 Si", "C*": "C to 1 Ni and 3 Si"}, "along_the_path": {"before": {"eV_against_the_top_on_the_structures_mesh": -1.43, "parting_C1–C2_Å": 1.43, "bonded": "C to 1 Ni and 2 Si; C to 2 Si"}, "top": {"eV_against_the_top_on_the_structures_mesh": 0.0, "parting_C1–C2_Å": 2.25, "bonded": "C to 1 Ni and 2 Si (×2)"}, "after": {"eV_against_the_top_on_the_structures_mesh": -0.04, "parting_C1–C2_Å": 2.6, "bonded": "C to 1 Ni and 2 Si (×2)"}}, "at_the_top": {"bonds_to_the_slab_Å": {"C1–Si(s)": [1.82, 1.85], "C1–Ni(s)": [1.86], "C2–Si(s)": [1.88, 1.94], "C2–Ni(s)": [2.16]}, "own_bonds_Å": {"C2–H3": 1.09}, "bader_charge_e": -3.0, "bader_charges_e": {"C1": -1.7, "C2": -1.38, "H3": 0.08}, "work_function_eV": {"clean": 4.92, "with_it": 4.85}, "d_band_centre_of_the_bonded_atoms_when_clean_eV": -1.9, "largest_move_of_a_slab_atom_Å": 0.79, "wavenumbers_cm-1": "210 364 443 510 569 705 788 897 3048", "structure_Å": "C1 0.00 0.00 0.53; C2 1.89 1.23 0.62; H3 1.83 1.25 1.71; Si(s) 0.62 -1.48 -0.32; Ni(s) 0.02 1.61 -0.40; Si(s) -1.75 -0.11 -0.07; Si(s) 2.07 2.81 -0.39; Si(s) 3.31 0.24 -0.26"}}, "doubts": ["Some of these results are doubtful; see the notes after them."], "notes_on_the_results": {"doubts": ["C* moves distant atoms of the slab by up to 0.46 Å, so its energy may include a change of the face itself.", "On a rigid slab the saddle has no imaginary mode, so its lowest one is left out of the rates.", "The top moves an atom of the slab by 0.79 Å, so it doesn't simply lie on the face as that was cut."]}, "run_times": ["a search for a fragment's poses with the learned potential PET-MAD (93 atoms): 134 s on 16 vCPUs (AMD EPYC).", "a search for a step's saddles with the learned potential PET-MAD (93 atoms): 1,251 s on 16 vCPUs (AMD EPYC).", "rev-vdW-DF2 search for a saddle and its ends in our DFT code, with the learned potential PET-MAD choosing the steps, 2 runs (93 atoms): 422 to 1,115 s each on 16 vCPUs (AMD EPYC).", "rev-vdW-DF2 relaxation of a slab in our DFT code (90 atoms): 40 s on 16 vCPUs (AMD EPYC).", "rev-vdW-DF2 single point on a slab in our DFT code, with a search for lower electronic states, 3 runs (90 to 93 atoms): 17 to 338 s each on 16 vCPUs (AMD EPYC).", "r²SCAN+rVV10 single point on a slab in our DFT code, with a search for lower electronic states, 2 runs (90 to 93 atoms): 106 to 212 s each on 16 vCPUs (AMD EPYC).", "optB88-vdW single point on a slab in our DFT code, with a search for lower electronic states, 2 runs (90 to 93 atoms): 37 to 81 s each on 16 vCPUs (AMD EPYC).", "RPBE single point on a slab in our DFT code, with a search for lower electronic states, 2 runs (90 to 93 atoms): 27 to 53 s each on 16 vCPUs (AMD EPYC).", "searches for saddles and their ends with a learned potential, and not DFT (93 atoms): 15 s on one shared H100.", "rev-vdW-DF2 force constants of an adsorbate by finite differences in our DFT code (93 atoms): 394 s on 16 vCPUs (AMD EPYC)."]}